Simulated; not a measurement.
{"formula": "KZnSb", "space_group": "P-6m2", "property": "infrared spectrum", "method": {"name": "r²SCAN+rVV10, from the harmonic vibrations at Γ and the Born charges, with the response to a field in r²SCAN", "program": "dft", "known_error": "In our tests of r²SCAN on 200 measured infrared and Raman lines of 41 crystals, half of the frequencies were within 1.6% and nine in ten within 7%, soft ones worst, but no intensity was compared with a measurement."}, "notes": ["Only a few kinds of bond are examined in naming a mode's motion, so it may also stretch others.", "The lines are at their harmonic, transverse frequencies. Stability away from Γ wasn't calculated. Intensities are areas, averaged over directions and for a mole of the formula as it's written. A relative one has the largest as 100. Brackets give the direction of the field that is absorbed. Only the main shares of the kinetic energy are given.", "The values leave out spin–orbit coupling.", "The remaining notes are on the crystal's structure and ground state.", "A real form can lie above another if it is made at high pressure or temperature. DFT can also misrank two forms, as r²SCAN puts rutile above anatase, and hcp Co above bcc.", "Without spin–orbit coupling, a narrow gap in r²SCAN+rVV10 of a compound of Sb, Te, Hg or Tl can be too wide as well as too narrow.", "With spin–orbit coupling a gap in r²SCAN+rVV10 is usually too narrow, so it needn't be nearer the real one than the gap without."], "structure": {"cell": {"a": 4.493, "c": 5.282}, "sites": [["K", "1a", 0, 0, 0], ["Zn", "1d", "1/3", "2/3", 0.5], ["Sb", "1f", "2/3", "1/3", 0.5]], "relaxed_in": "r²SCAN+rVV10", "starting_structure": "a calculated one from the Materials Project"}, "values": {"infrared_active_lines": 4, "strongest_line_cm-1": 215, "its_intensity_km_per_mol": 308, "total_intensity_km_per_mol": 414, "highest_polar_longitudinal_frequency_cm-1": 231, "lines": [{"frequency_cm-1": 75, "symmetry": "A2″ (∥ c)", "relative_intensity": 0, "raman_active": false, "kinetic_energy": "Zn 64%, Sb 36%"}, {"frequency_cm-1": 92, "symmetry": "E′ (⊥ c)", "relative_intensity": 16, "raman_active": true, "kinetic_energy": "K 83%"}, {"frequency_cm-1": 124, "symmetry": "A2″ (∥ c)", "relative_intensity": 18, "raman_active": false, "kinetic_energy": "K 83%"}, {"frequency_cm-1": 215, "symmetry": "E′ (⊥ c)", "relative_intensity": 100, "raman_active": true, "kinetic_energy": "Zn 65%, Sb 35%", "motion": "stretches Zn–Sb"}]}, "ground_state": {"method": "r²SCAN+rVV10", "program": "dft", "energy_above_hull_meV_per_atom": 13, "magnetic_order": "none"}, "notes_on_the_results": {"notes": ["By symmetry, the optical modes are 2A2″, seen in infrared spectra alone; and 2E′, seen in both Raman and infrared spectra.", "The Born charges, as means over directions and each element's atoms, are 1.08 for K, 1.43 for Zn and −2.50 for Sb. A line's dipole needn't follow from the mean Born charges, since their principal values run from −0.21 to 2.25 for Zn and from −3.19 to −1.13 for Sb.", "The remaining notes are on the crystal's structure and ground state.", "The crystal lies 13 meV per atom above another structure of this formula, a measured one (COD 7221375) in space group P6_3/mmc."]}, "run_times": {"this_property": ["r²SCAN+rVV10 finite-difference Γ-point phonons with their ground state (3 atoms, 294 k-points): 59 s on 4 vCPUs (Intel Xeon).", "r²SCAN DFPT permittivity and Born charges with their ground state (3 atoms, 294 k-points, 968-point k-mesh for the density and further k-points of its own for the field's response): 1.8 min on 4 vCPUs (Intel Xeon).", "Together these used 11 vCPU-minutes."]}}